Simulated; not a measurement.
{"formula": "Zr6Co2Ru", "space_group": "Immm", "property": "orbital make-up of the electronic states", "method": {"name": "r²SCAN, with Löwdin's projections of the states", "program": "our DFT code", "known_error": "In our tests on 61 crystals, our DFT code and VASP agreed within 0.05 eV on a centre and 1 point on a share nine times in ten, but another choice of orbitals often changes a share by 10 to 60% of itself, and typically moves a centre by 0.1 eV, or by 0.3 for an early metal's d and 0.7 for a metal's p."}, "notes": ["Our DFT code projects the states on free atoms' orbitals, made orthogonal by Löwdin's method, and our own script averages over energy, so counts and shares are approximate.", "A shell's centre is the mean energy of the middle 80% of its filled states, over all its element's atoms, and its marks are the means around their 10% and 90% points. Its count includes its share of the bonds, so a formally empty shell has one too.", "Energies are from the Fermi level, and states are counted down to −12 eV, or −17 for Zr 4d. A shell may have gaps between its marks, so its centre is a mean and needn't be a level. Weight in a distant band can pull a mark far out, and the centre too.", "Densities of states are of both spins, and are converged to about 5%, except beside narrow peaks and in dips. Those at the Fermi level are averaged over about 0.1 eV, so beside a steep edge they take in its tail.", "The rest of the states lies in shells that aren't named, such as most elements' outer s, or in no orbital, as between the atoms. Most metals' empty p shells aren't projected on, so their neighbours' counts and shares take in part of that weight.", "The remaining notes are on the crystal's structure and ground state.", "r²SCAN puts the magnetic metals Cr, Fe and Co too low in energy beside many of their compounds, so one that has been made can seem unstable, most of all where that element is among its competing phases."], "values": {"filled_shells": {"Zr 4d": {"electrons_per_atom": 3.1, "centre_eV": -1.94, "lower_mark_eV": -3.6, "upper_mark_eV": -0.3}, "Co 3d": {"electrons_per_atom": 7.9, "centre_eV": -2.0, "lower_mark_eV": -3.1, "upper_mark_eV": -0.9}, "Ru 4d": {"electrons_per_atom": 7.4, "centre_eV": -2.39, "lower_mark_eV": -3.5, "upper_mark_eV": -1.2}}, "states_at_the_fermi_level_per_eV_per_atom": 0.92, "mean_states_per_eV_per_atom_in_ranges_from_the_fermi_level": {"−1.5 to 0 eV": 1.1, "−0.3 to 0 eV": 0.94, "0 to 0.3 eV": 0.86, "0 to 1.5 eV": 1.1}, "shares_at_the_fermi_level_percent": {"Zr 4d": 66, "Co 3d": 14, "Ru 4d": 4, "the rest": 17}, "states_at_the_fermi_level_per_eV_per_atom_of_its_element": {"Zr 4d": 0.91, "Co 3d": 0.56, "Ru 4d": 0.34}}, "structure": {"cell": {"a": 8.729, "b": 8.75, "c": 8.915}, "sites": [["Zr", "8l", 0, 0.1995, 0.1718], ["Zr", "8m", 0.3102, 0, 0.2394], ["Zr", "8n", 0.3207, 0.2872, 0], ["Co", "4e", 0.1532, 0, 0], ["Co", "4i", 0, 0, 0.3646], ["Ru", "2b", 0, 0.5, 0.5], ["Ru", "2d", 0.5, 0, 0.5]], "relaxed_in": "r²SCAN", "starting_structure": "a calculated one from the Alexandria database"}, "ground_state": {"method": "r²SCAN", "program": "our DFT code", "energy_above_hull_meV_per_atom": 60, "magnetic_order": "none"}, "notes_on_the_results": {"notes": ["Within 1.5 eV of the Fermi level the density of states, per eV and atom and averaged over about 0.1 eV, is highest (1.58) at −1.25 eV. Within 1.5 eV of the Fermi level it is lowest (0.67) at +0.35 eV."]}, "run_times": {"this_property": ["Our DFT code, r²SCAN single point with density of states (18 atoms, 6×6×6 k-mesh, 11×11×11 k-mesh for the density of states): 1.7 min on 16 vCPUs (Intel Xeon)."]}}